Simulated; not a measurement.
{"material": "amorphous HfZnO₃ on 4H-SiC", "family": "amorphous insulators on GaN and silicon carbide", "design": {"channel": "4H-SiC", "host": "Hf", "guest": "Zn", "share": 0.5, "nitrogen": 0}, "what": "one cell of amorphous HfZnO₃", "formula": "Hf23Zn23O69", "method": "Quenched from the melt with the learned potential PET-MAD, which also gave the vibrations, and relaxed with its cell in r²SCAN (our DFT code). The gap with vibrations is from one snapshot, so its difference from the gap at rest is noisy. A gap is at Γ. It passes over one filled level for every 20 anions, and up to as many empty ones that are spread over fewer than ten atoms. The optical permittivity is from r²SCAN in VASP.", "check_against_measurements": {"summary": "Barriers for holes were compared with 18 photoemission values from three groups, mostly of simple oxides on GaN. A change of insulator within one group's values was 0.63 eV off, against 1.03 eV for predicting no change, but among the metal oxides alone it was hardly better than predicting no change. Barriers for electrons failed the same check (1.6 eV off, no better than no change), and oxynitrides, the interface's own dipole and the other properties are unchecked.", "properties": {"barrier for holes": {"bar": "missed, with an error in a change of 0.63 eV, where 0.5 was allowed and predicting no change gives 1.03", "least_change_taken_as_resolved": "0.65 eV"}}, "failed": {"barrier for electrons": "an error in a change of 1.63 eV, against a bar of 0.50 and 1.60 for predicting no change"}}, "known_limit": "Against 12 measured cases on GaN and SiC, ten of this method's conduction edges were within about 0.8 eV, as often high as low. MgO's was about 3 eV too low, and that of an oxide of Al and Ti 1.5 eV too high. So a change in the barrier for electrons between insulators was no better than predicting none.", "caveats": ["By our own rule, a cell is partly crystallised if its cations' strongest Bragg peak is over half a perfect crystal's. Glassy ones have 0.15 to 0.4 of it, and some lie between.", "The hybrid's gaps of these glasses can miss those of real films by about 2 eV either way. Silica's is 9.9 eV against a measured 8.9 (Afanas'ev and Stesmans, 2000), and MgO's barriers on GaN are 2.3 eV for holes and 0.1 for electrons, against a measured 1.2 and 2.8 (Supardan and colleagues, 2019)."], "quench_ps": 15.0, "partly_crystallised": false, "density_g_cm3": 7.662, "optical_permittivity_zz": 3.982, "gap_ev": {"r2scan": 3.252, "hse06": 4.404, "dielectric_dependent_pbe0": 5.154, "dielectric_dependent_pbe0_with_vibrations": 4.992}, "cations": {"Hf": {"anions_around": 6.261, "median_bond_angstrom": 2.107}, "Zn": {"anions_around": 3.957, "median_bond_angstrom": 1.983}}, "largest_force_left_ev_angstrom": 0.043, "structure_from_learned_potential": {"lattice_angstrom": [[11.331, 0.0, 0.0], [0.0, 11.331, 0.0], [0.0, 0.0, 11.331]], "sites_fractional": [["O", 0.4045, 0.076, 0.183], ["O", 0.0459, 0.5912, 0.5091], ["O", 0.3567, 0.6584, 0.1451], ["O", 0.7516, 0.2657, 0.9746], ["Hf", 0.1978, 0.0382, 0.6239], ["O", 0.4703, 0.3541, 0.3222], ["O", 0.8349, 0.6102, 0.6162], ["Hf", 0.3708, 0.755, 0.3028], ["Zn", 0.8297, 0.8412, 0.2117], ["Hf", 0.9294, 0.071, 0.7648], ["O", 0.8885, 0.1456, 0.1733], ["Hf", 0.4722, 0.0509, 0.8597], ["Zn", 0.3557, 0.5194, 0.4904], ["O", 0.4941, 0.2265, 0.8285], ["Hf", 0.9282, 0.2114, 0.5099], ["O", 0.077, 0.3985, 0.2089], ["Hf", 0.9799, 0.5125, 0.6816], ["Zn", 0.3993, 0.2946, 0.9614], ["Hf", 0.2487, 0.5772, 0.7384], ["Hf", 0.1346, 0.7565, 0.5023], ["O", 0.8369, 0.4182, 0.752], ["O", 0.2254, 0.4115, 0.4549], ["O", 0.7251, 0.9725, 0.1871], ["O", 0.3189, 0.1232, 0.9492], ["Zn", 0.0097, 0.9441, 0.0211], ["Zn", 0.6163, 0.7055, 0.1177], ["O", 0.2329, 0.5997, 0.9226], ["O", 0.966, 0.3841, 0.5429], ["O", 0.441, 0.5885, 0.3578], ["O", 0.1074, 0.0872, 0.0274], ["O", 0.3802, 0.7121, 0.7927], ["Hf", 0.2642, 0.0058, 0.0851], ["O", 0.3096, 0.1046, 0.4953], ["Zn", 0.2847, 0.0271, 0.3476], ["Zn", 0.4933, 0.3629, 0.7247], ["O", 0.2435, 0.3511, 0.915], ["Zn", 0.4637, 0.1433, 0.5124], ["Zn", 0.5263, 0.958, 0.131], ["O", 0.4316, 0.8352, 0.4586], ["O", 0.9287, 0.5496, 0.3199], ["O", 0.5341, 0.8151, 0.2294], ["O", 0.5582, 0.2628, 0.5906], ["O", 0.6179, 0.0169, 0.7553], ["O", 0.5621, 0.778, 0.6641], ["Hf", 0.1449, 0.4546, 0.0411], ["Zn", 0.6325, 0.5694, 0.3468], ["O", 0.5682, 0.1426, 0.3801], ["O", 0.0836, 0.668, 0.7265], ["O", 0.5928, 0.5437, 0.1627], ["O", 0.2901, 0.8933, 0.2328], ["Zn", 0.2363, 0.3313, 0.6101], ["Zn", 0.8607, 0.932, 0.5182], ["Zn", 0.0446, 0.8393, 0.7553], ["Zn", 0.0617, 0.6633, 0.929], ["O", 0.8651, 0.0267, 0.9302], ["Zn", 0.7126, 0.492, 0.6564], ["O", 0.1945, 0.8376, 0.0343], ["O", 0.0268, 0.2566, 0.3655], ["O", 0.1418, 0.4447, 0.6998], ["O", 0.8203, 0.1603, 0.6544], ["Hf", 0.6821, 0.378, 0.1218], ["Hf", 0.3413, 0.7394, 0.9853], ["O", 0.5047, 0.3511, 0.0819], ["Hf", 0.0459, 0.2169, 0.1836], ["O", 0.7212, 0.7451, 0.8315], ["O", 0.4021, 0.9128, 0.9828], ["O", 0.995, 0.8779, 0.1927], ["O", 0.9585, 0.8007, 0.4601], ["O", 0.163, 0.0921, 0.2384], ["O", 0.1001, 0.0153, 0.7949], ["O", 0.2854, 0.4219, 0.1324], ["O", 0.2297, 0.1968, 0.7114], ["O", 0.3678, 0.4579, 0.659], ["Hf", 0.1572, 0.1983, 0.8814], ["Hf", 0.5663, 0.6691, 0.8091], ["Hf", 0.6217, 0.3296, 0.4207], ["Zn", 0.4902, 0.21, 0.2224], ["O", 0.9065, 0.0529, 0.4012], ["O", 0.7236, 0.7128, 0.3698], ["Hf", 0.8931, 0.3641, 0.9097], ["Zn", 0.9017, 0.5722, 0.1543], ["O", 0.5204, 0.697, 0.9758], ["Hf", 0.8718, 0.6504, 0.4511], ["O", 0.0637, 0.6147, 0.0993], ["Hf", 0.7383, 0.0883, 0.3286], ["O", 0.6681, 0.2049, 0.1869], ["O", 0.7905, 0.713, 0.1086], ["O", 0.1974, 0.8556, 0.6483], ["Hf", 0.4273, 0.4829, 0.2011], ["Zn", 0.6014, 0.8375, 0.3989], ["O", 0.8248, 0.4613, 0.0526], ["Hf", 0.7542, 0.1036, 0.0477], ["O", 0.2884, 0.6666, 0.5772], ["O", 0.6345, 0.4826, 0.5062], ["Zn", 0.6574, 0.159, 0.6802], ["O", 0.1542, 0.9349, 0.4497], ["O", 0.5884, 0.5019, 0.7751], ["O", 0.9875, 0.2319, 0.8188], ["O", 0.7716, 0.2353, 0.4311], ["Zn", 0.123, 0.7552, 0.185], ["O", 0.0055, 0.503, 0.8845], ["O", 0.3789, 0.9802, 0.7112], ["O", 0.7136, 0.4143, 0.2917], ["Hf", 0.3916, 0.8192, 0.6354], ["Zn", 0.0445, 0.9804, 0.3257], ["Hf", 0.063, 0.4344, 0.3884], ["O", 0.8802, 0.9088, 0.6869], ["O", 0.5937, 0.0448, 0.9967], ["O", 0.0332, 0.0993, 0.5983], ["Zn", 0.827, 0.7571, 0.952], ["O", 0.0432, 0.3043, 0.0166], ["O", 0.1971, 0.7076, 0.3436], ["O", 0.7036, 0.9574, 0.4502], ["O", 0.9804, 0.8096, 0.9154], ["Zn", 0.7089, 0.8786, 0.7228]]}, "structure_after_r2scan": {"lattice_angstrom": [[11.458, 0.132, 0.134], [0.132, 11.401, -0.067], [0.134, -0.067, 11.14]], "sites_fractional": [["O", 0.4004, 0.0765, 0.1863], ["O", 0.046, 0.5903, 0.5076], ["O", 0.3645, 0.6627, 0.1432], ["O", 0.7523, 0.2685, 0.969], ["Hf", 0.1937, 0.0339, 0.6183], ["O", 0.4609, 0.3547, 0.3275], ["O", 0.8328, 0.6043, 0.6142], ["Hf", 0.3735, 0.7578, 0.3016], ["Zn", 0.8374, 0.8514, 0.1969], ["Hf", 0.929, 0.0734, 0.762], ["O", 0.8864, 0.1477, 0.1698], ["Hf", 0.4714, 0.0492, 0.8583], ["Zn", 0.3549, 0.5113, 0.4841], ["O", 0.4949, 0.2234, 0.8258], ["Hf", 0.9221, 0.2153, 0.5107], ["O", 0.0865, 0.3938, 0.2091], ["Hf", 0.9813, 0.515, 0.6837], ["Zn", 0.3976, 0.2937, 0.9615], ["Hf", 0.2498, 0.5754, 0.7361], ["Hf", 0.1347, 0.7534, 0.5053], ["O", 0.8413, 0.4221, 0.7579], ["O", 0.2244, 0.4087, 0.453], ["O", 0.7268, 0.9767, 0.1826], ["O", 0.3167, 0.1247, 0.9493], ["Zn", 0.0099, 0.9484, 0.0188], ["Zn", 0.6181, 0.6999, 0.1191], ["O", 0.2332, 0.6023, 0.923], ["O", 0.9682, 0.3831, 0.5475], ["O", 0.4472, 0.5899, 0.3565], ["O", 0.1068, 0.0872, 0.0264], ["O", 0.3833, 0.706, 0.7912], ["Hf", 0.2631, 0.006, 0.0836], ["O", 0.3109, 0.1002, 0.494], ["Zn", 0.2942, 0.0368, 0.3391], ["Zn", 0.4961, 0.3652, 0.7224], ["O", 0.2439, 0.3498, 0.914], ["Zn", 0.4641, 0.1325, 0.519], ["Zn", 0.5253, 0.9565, 0.13], ["O", 0.4342, 0.8341, 0.4587], ["O", 0.9245, 0.5408, 0.3224], ["O", 0.5373, 0.8161, 0.2291], ["O", 0.5544, 0.2544, 0.5913], ["O", 0.6177, 0.0122, 0.7543], ["O", 0.5632, 0.7773, 0.6633], ["Hf", 0.146, 0.456, 0.043], ["Zn", 0.6221, 0.5715, 0.3827], ["O", 0.5679, 0.1398, 0.3799], ["O", 0.0843, 0.6707, 0.7235], ["O", 0.5842, 0.536, 0.1183], ["O", 0.2925, 0.8945, 0.2327], ["Zn", 0.2366, 0.3285, 0.6089], ["Zn", 0.8617, 0.9319, 0.5156], ["Zn", 0.0483, 0.8416, 0.7596], ["Zn", 0.0641, 0.664, 0.9312], ["O", 0.866, 0.0284, 0.9307], ["Zn", 0.7169, 0.4848, 0.6618], ["O", 0.197, 0.8391, 0.0337], ["O", 0.0207, 0.2578, 0.3633], ["O", 0.1423, 0.4469, 0.6996], ["O", 0.8156, 0.1661, 0.6595], ["Hf", 0.6802, 0.3813, 0.1181], ["Hf", 0.3448, 0.7405, 0.9824], ["O", 0.5012, 0.3364, 0.0865], ["Hf", 0.0424, 0.2148, 0.1818], ["O", 0.7269, 0.7382, 0.8257], ["O", 0.4008, 0.916, 0.9808], ["O", 0.9991, 0.882, 0.1923], ["O", 0.9605, 0.7988, 0.4572], ["O", 0.1604, 0.0919, 0.2398], ["O", 0.0978, 0.0131, 0.7923], ["O", 0.2907, 0.4408, 0.1269], ["O", 0.2255, 0.1934, 0.7074], ["O", 0.3663, 0.4523, 0.6571], ["Hf", 0.1574, 0.1994, 0.8799], ["Hf", 0.5705, 0.6688, 0.8075], ["Hf", 0.6114, 0.325, 0.4208], ["Zn", 0.4883, 0.2098, 0.2194], ["O", 0.9055, 0.0557, 0.4017], ["O", 0.7162, 0.7058, 0.3875], ["Hf", 0.8973, 0.3639, 0.9135], ["Zn", 0.9011, 0.5757, 0.1565], ["O", 0.5247, 0.7154, 0.9727], ["Hf", 0.8725, 0.6523, 0.4508], ["O", 0.0629, 0.6163, 0.1044], ["Hf", 0.7404, 0.0901, 0.3283], ["O", 0.6696, 0.2108, 0.1903], ["O", 0.7912, 0.7145, 0.1111], ["O", 0.2023, 0.8531, 0.6511], ["Hf", 0.4334, 0.4832, 0.1971], ["Zn", 0.6029, 0.8404, 0.4001], ["O", 0.8305, 0.4556, 0.0635], ["Hf", 0.7496, 0.1083, 0.0453], ["O", 0.2903, 0.663, 0.5736], ["O", 0.6215, 0.4691, 0.524], ["Zn", 0.6537, 0.1619, 0.6929], ["O", 0.1511, 0.9325, 0.4558], ["O", 0.5873, 0.4994, 0.7819], ["O", 0.9885, 0.2302, 0.8192], ["O", 0.7693, 0.2421, 0.4262], ["Zn", 0.1256, 0.7567, 0.1849], ["O", 0.0051, 0.5058, 0.888], ["O", 0.3813, 0.9782, 0.7095], ["O", 0.6872, 0.4297, 0.2922], ["Hf", 0.3928, 0.816, 0.6361], ["Zn", 0.0486, 0.9819, 0.3299], ["Hf", 0.0636, 0.4318, 0.3897], ["O", 0.8805, 0.9113, 0.687], ["O", 0.5911, 0.0488, 0.9983], ["O", 0.0313, 0.1045, 0.5963], ["Zn", 0.8279, 0.7549, 0.948], ["O", 0.0467, 0.3054, 0.0154], ["O", 0.2015, 0.7094, 0.3429], ["O", 0.7074, 0.9564, 0.4464], ["O", 0.98, 0.8093, 0.9198], ["Zn", 0.7114, 0.875, 0.722]]}, "run_times": ["r²SCAN and HSE06 on the channel's crystal in our DFT code (8 atoms): 8 s on 16 vCPUs (Intel Xeon).", "melt, quench and vibrations of the glass with PET-MAD, 6 runs (115 atoms): 2,592 to 3,859 s each on 4 vCPUs (AMD EPYC).", "r²SCAN relaxation of the glass in our DFT code, 6 runs (115 atoms): 152 to 586 s each on 16 vCPUs (AMD EPYC, Intel Xeon).", "levels of the glass in our DFT code, once with HSE06 and twice with dielectric-dependent PBE0, 6 runs (115 atoms): 566 to 1,072 s each on 16 vCPUs (AMD EPYC, Intel Xeon).", "melt and quench of the insulator on the channel with PET-MAD, 10 runs (285 atoms): 854 to 1,776 s each on 16 vCPUs (AMD EPYC, Intel Xeon).", "r²SCAN relaxation of the stack in our DFT code, 10 runs (381 atoms): 291 to 664 s each on 16 vCPUs (Intel Xeon)."]}